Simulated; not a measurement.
{"formula": "BiOCl", "space_group": "P4/nmm", "property": "relaxed structure and ground state", "method": {"name": "vdW-DF-cx", "program": "VASP 6.6.1", "in_general": "The crystal is relaxed with density functional theory in VASP, a plane-wave PAW code, using vdW-DF-cx, a nonlocal van der Waals functional, with spin. DFT starts from a learned potential's guess (PET-MAD or PET-OMat) where that lies near the starting structure, and from the starting structure too where the guess goes far. A few collinear magnetic orders are tried wherever a moment survives, and the relaxation keeps the starting symmetry unless such an order lowers it. All this is at 0 K, for perfectly ordered crystals, without zero-point energy, spin–orbit coupling or a Hubbard U. VASP gives the energies, forces and stresses, and our own optimiser moves the atoms and the cell, with the stress corrected for the finite cutoff.", "caveats": ["Spin–orbit coupling, which is left out, may narrow this gap. In our tests on 266 insulators with bismuth, pooled over methods from PBE and r²SCAN to hybrids and G₀W₀, it took 0.45 eV off the gap in the median, and up to 1.7."]}, "values": {"volume_Å3_per_atom": 18.49, "density_g_per_cm3": 7.8, "formation_energy_eV_per_atom": -1.417, "band_gap_eV": 2.6, "least_direct_gap_eV": 2.93, "magnetic_order": "none"}, "structure": {"origin_choice": 2, "cell": {"a": 3.894, "c": 7.317}, "sites": [["Bi", "2c", 0.25, 0.25, 0.1728], ["O", "2a", 0.75, 0.25, 0], ["Cl", "2c", 0.25, 0.25, 0.6472]], "relaxed_in": "vdW-DF-cx", "starting_structure": "a measured one from the Crystallography Open Database", "before_relaxation": {"space_group": "P4/nmm", "origin_choice": 2, "cell": {"a": 3.886, "c": 7.349}, "sites": [["Bi", "2c", 0.25, 0.25, 0.171], ["O", "2a", 0.75, 0.25, 0], ["Cl", "2c", 0.25, 0.25, 0.6472]]}}, "measured": ["Measured at an unlisted temperature: a = 3.886 Å and c = 7.349 Å (Biswas et al., Crystal Growth & Design, 2013; COD 4509949). The relaxed volume is the same. In the measured cell, the relaxed fractional coordinates put every atom within 0.02 Å of its measured place."], "notes_on_the_results": {"notes": ["Relaxed BiOCl: space group P4/nmm, 6 atoms in the primitive cell, 18.49 Å³ per atom, 7.80 g/cm³", "Neighbours: Bi has 4 O at 2.32 Å and 5 Cl (4 at 3.05 and 1 at 3.47 Å) [1 more Cl at 3.85 Å]. O has 4 Bi at 2.32 Å. Cl has 5 Bi (4 at 3.05 and 1 at 3.47 Å). The shortest Bi–Bi distance is 3.74 Å.", "The strongest bonds, judged by their lengths, form layers, and the shortest contact between those is Bi–Cl at 3.47 Å.", "Formation energy: −1.417 eV per atom, from rhombohedral Bi (space group R-3m), O₂ molecules and Cl₂ molecules.", "Magnetism: no moments survive from a start with parallel spins.", "Band gap (vdW-DF-cx): 2.60 eV, indirect, from a point near k = (0.42, 0, 0.41) to Z. The least direct gap is 2.93 eV, at Z. Spin–orbit coupling, which is left out, may narrow this gap. In our tests on 266 insulators with bismuth, pooled over methods from PBE and r²SCAN to hybrids and G₀W₀, it took 0.45 eV off the gap in the median, and up to 1.7. Here k is in the reciprocal axes of the conventional cell."]}, "run_times": {"this_calculation": ["VASP, vdW-DF-cx single point (6 atoms, 75 k-points, spin-polarised, light settings): 48 s on 16 vCPUs (AMD EPYC).", "The learned potential PET-OMat, finite-difference Hessian to precondition DFT's relaxation, 2 runs (6 atoms): 12 to 13 s each on 4 vCPUs (Intel Xeon).", "VASP, vdW-DF-cx relaxation, 2 runs (6 atoms): 98 s (75 k-points, 5 steps) and 1.7 min (192 k-points, 3 steps) on 16 vCPUs (AMD EPYC).", "VASP, vdW-DF-cx single point with band energies (6 atoms, 72 k-points, bands at 141 k-points): 74 s on 16 vCPUs (Intel Xeon).", "Together these used 88 vCPU-minutes."]}}